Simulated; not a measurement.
{"formula": "Tl2CeSbS4", "space_group": "Imma", "property": "effective masses", "method": {"name": "r²SCAN+rVV10 without spin–orbit coupling or phonons, as the bare bands' conductivity masses, averaged over each edge's carriers at 300 K", "program": "The DFT code and BoltzTraP2 26.3.1", "known_error": "Our tests don't cover masses that fail their checks, or that are from a gap under 0.1 eV."}, "notes": ["Carrier masses, by BoltzTraP2 on the DFT code's bands in r²SCAN+rVV10 without spin–orbit coupling, whose gap is 0.10 eV. They are averaged over the carriers in all of a band edge's valleys at 300 K, with one relaxation time, and over magnetic domains. The figures in these notes are only a guide, and aren't given as values.", "Values are capped at 50 mₑ. A heavier mass is only rough, and the interpolation's noise can make it far too light.", "The remaining notes are on the crystal's structure and ground state.", "r²SCAN leaves the 4f electron of trivalent Ce at the Fermi level, which can make an insulator a metal. A partly filled 4f shell has several states in r²SCAN, and a calculation can end in one that is up to 0.1 eV per atom above the lowest.", "Beside the open 4f shell of trivalent Ce, Eu or Yb, the gap in r²SCAN+rVV10 usually opens at the 4f levels, and was 4 to 8 times too narrow in our tests on five oxides.", "r²SCAN+rVV10 can choose the wrong magnetic order, or give one to a crystal that really has none."], "caution": "Some of these results are doubtful; see the notes after them.", "values": {"electron_mass_mₑ": null, "hole_mass_mₑ": null}, "structure": {"cell": {"a": 8.529, "b": 8.36, "c": 11.931}, "sites": [["Tl", "4a", 0, 0, 0], ["Tl", "4c", 0.25, 0.25, 0.25], ["Ce", "4d", 0.25, 0.25, 0.75], ["Sb", "4b", 0, 0, 0.5], ["S", "8h", 0, 0.0246, 0.7324], ["S", "8i", 0.2189, 0.25, 0.5112]], "relaxed_in": "r²SCAN+rVV10", "starting_structure": "a calculated one from the Alexandria database"}, "ground_state": {"method": "r²SCAN+rVV10", "program": "dft", "energy_above_hull_meV_per_atom": 49, "magnetic_order": "antiferromagnetic", "kind_of_order_is_decided_in_this_method": false}, "notes_on_the_results": {"notes": ["Electrons: 0.30 mₑ along b, 0.37 along a and 2.89 along c, with a harmonic mean of 0.47. Their density-of-states mass, with all bands and valleys, is 0.82 mₑ. At the edge's own wavevector, the next band of its spin lies 0.24 eV higher. Among the states within 0.1 eV of the edge, that vertical distance falls to about 0.19 eV.", "Holes: 18.9 mₑ along a, 30.2 along b and 68 along c, with a harmonic mean of 29.8. Their density-of-states mass, with all bands and valleys, is 15.0 mₑ. At the edge's own wavevector, the next band of its spin lies 0.05 eV lower. Among the states within 0.1 eV of the edge, that vertical distance falls to zero.", "The magnetic cell is twice as large as the crystal's primitive cell. That folds the bands, so the next band can be the same one, brought from another wavevector.", "With a gap under 0.1 eV the masses are unsure, since a slight error in the levels could close it, or change a light mass greatly.", "The remaining notes are on the crystal's structure and ground state.", "The magnetic order is undecided, since the lowest states are too close to rank with confidence."]}, "run_times": {"this_property": ["r²SCAN+rVV10 single point with band energies, 6 runs (32 atoms, 108 k-points, spin-polarised): from 5.5 min (bands at 260 k-points) to 15 min (bands at 320 k-points) on 16 vCPUs, summing to 65 min.", "BoltzTraP2, band interpolation and Boltzmann transport (32 atoms, 10 bands, 648 irreducible k-points): 9 s on 4 vCPUs (AMD EPYC).", "Together these used 17 vCPU-hours."]}}